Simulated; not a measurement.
{"formula": "CuPdAsS2", "space_group": "Cmc2_1", "property": "relaxed structure and formation energy", "method": {"name": "r²SCAN", "program": "dft", "known_error": "On compounds other than oxides and halides in our tests, it missed measured formation enthalpies by 0.06 eV per atom and volumes by 1.6% on average. Its competing phases and elements may have used any of our builds. Put on one zero, their energies agreed within 0.13 meV per atom in nine of ten, but about one magnetic run in fifty ended in another state."}, "notes": ["A learned potential took the relaxation's first steps, and DFT finished it. No distortion of lower symmetry was looked for, except any that an order of spins or orbitals brings, so the crystal may be unstable against one.", "The hull is built from a list of measured and predicted phases of these elements, in the same method. Most of those were relaxed by a learned potential and then loosely by DFT, which in a few left the potential's cell as it was.", "In our tests the cohesive energies of 22 transition metals missed by 0.4 eV per atom on average, and a compound carries its elements' errors in proportion.", "The states at the Fermi level are averaged over about 0.1 eV.", "A label such as S1 counts that element's sites, in the structure's order.", "Our list of phases has no other structure of this formula, so none was compared.", "r²SCAN puts Cu's and Ag's filled d levels too high, so such a compound's gap is typically 0.6 to 1.1 eV too narrow, and can close."], "values": {"formation_energy_eV_per_atom": -0.372, "energy_above_hull_meV_per_atom": 0, "cohesive_energy_eV_per_atom": 3.73, "band_gap_eV": 0.0, "states_at_fermi_level_per_eV_per_atom": 0.29, "unenhanced_sommerfeld_coefficient_mJ_per_K2_per_mol_of_atoms": 0.68, "density_g_per_cm3": 5.82, "volume_Å3_per_atom": 17.63, "magnetic_order": "none", "dimensions_of_bonding": 3, "is_polar": true, "nearest_neighbours_Å": {"Cu–S": 2.22, "As–S": 2.26, "Pd–S": 2.43}, "neighbours": {"Cu": "4 S (1 at 2.22, 1 at 2.24 and 2 at 2.29 Å) [CuS₄ tetrahedron, angles 104 to 122°]", "Pd": "3 S (1 at 2.43 and 2 at 2.50 Å) and 3 As (2 at 2.47 and 1 at 2.48 Å) [PdS₃As₃ octahedron, angles 81 to 99°]", "As": "1 S at 2.26 Å and 3 Pd (2 at 2.47 and 1 at 2.48 Å)", "S1": "2 Cu at 2.22 and 2.24 Å (98° apart) and 2 Pd at 2.50 Å", "S2": "1 As at 2.26 Å, 2 Cu at 2.29 Å and 1 Pd at 2.43 Å"}, "shortest_distances_of_other_pairs_Å": {"Cu–Cu": 3.38, "Pd–Pd": 3.77, "Cu–Pd": 3.95}, "lowest_mixture_of_other_formulas": [{"formula": "PdAsS", "space_group": "P2_13", "share_of_atoms": 0.467, "formation_energy_eV_per_atom": -0.41, "structure_is_from": "the Materials Project"}, {"formula": "Cu9As4S12", "space_group": "R3", "share_of_atoms": 0.278, "formation_energy_eV_per_atom": -0.323, "structure_is_by_analogy": true}, {"formula": "Cu3S2", "space_group": "P-42_1m", "share_of_atoms": 0.167, "formation_energy_eV_per_atom": -0.267, "structure_is_by_analogy": true}, {"formula": "PdS", "space_group": "P4_2/m", "share_of_atoms": 0.089, "formation_energy_eV_per_atom": -0.467, "structure_is_from": "the Materials Project"}], "energy_above_that_mixture_meV_per_atom": -5}, "structure": {"cell": {"a": 3.766, "b": 15.821, "c": 5.917}, "sites": [["Cu", "4a", 0, 0.0514, 0], ["Pd", "4a", 0, 0.3251, 0.015], ["As", "4a", 0, 0.2675, 0.4049], ["S", "4a", 0, 0.0806, 0.6289], ["S", "4a", 0, 0.3823, 0.633]], "relaxed_in": "r²SCAN", "before_relaxation": {"source": "a calculated one, made by putting other elements into a structure from the Materials Project or the Crystallography Open Database and relaxing it with the learned potential PET-OMat", "space_group": "Cmc2_1", "cell": {"a": 3.829, "b": 15.841, "c": 5.95}, "sites": [["Cu", "4a", 0, 0.0511, 0], ["Pd", "4a", 0, 0.3258, 0.0175], ["As", "4a", 0, 0.2658, 0.4057], ["S", "4a", 0, 0.0819, 0.628], ["S", "4a", 0, 0.3832, 0.6319]]}}, "notes_on_the_results": {"notes": ["Through its 4 S, Cu shares corners with 4 Cu (Cu–S–Cu 98 to 110°) and 6 Pd. Through its 3 S, Pd shares corners with 6 Cu and 2 Pd (Pd–S–Pd 98°). That count leaves out As.", "The formation energy is relative to fcc Cu, fcc Pd (ferromagnetic in r²SCAN, unlike the real metal; the moments lower that metal by about 10 meV per Pd atom), black As (not its usual form) and orthorhombic S₈.", "The relaxed crystal is itself among the listed phases, one from our own calculations.", "No lower state came from starting with parallel or opposed spins.", "It has no gap, as the valence and conduction bands overlap, by at least 0.51 eV."]}, "run_times": {"relaxation_and_ground_state": ["The learned potential PET-MAD, first guess at the structure, which DFT may not use (10 atoms): 13 s on 4 vCPUs (AMD EPYC).", "r²SCAN single point, 8 runs (10 atoms): from 15 s (200 k-points, light settings) to 38 s (560 k-points) on 4 vCPUs (AMD EPYC), summing to 3.0 min.", "r²SCAN single point, 5 runs (spin-polarised, light settings): from 11 s (10 atoms, 200 k-points) to 37 s (20 atoms, 120 k-points) on 16 vCPUs (AMD EPYC), summing to 1.9 min.", "r²SCAN relaxation (10 atoms, 240 k-points, 6 steps): 14 s on 16 vCPUs (AMD EPYC).", "r²SCAN single point with band energies, 2 runs (10 atoms, 288 k-points): 21 s (bands at 235 k-points) and 43 s (bands at 724 k-points) on 16 vCPUs (AMD EPYC).", "r²SCAN single point with band energies, 2 runs (10 atoms, 288 k-points): 24 s (bands at 18 k-points) and 29 s (bands at 29 k-points) on 4 vCPUs (AMD EPYC).", "Together these used 68 vCPU-minutes."]}}